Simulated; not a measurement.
{"formula": "CaLa2SnO6", "space_group": "R-3", "property": "phonon spectrum", "method": {"name": "harmonic phonons by finite displacements in r²SCAN", "program": "The DFT code for the forces and phonopy 4.13 for the interpolation, with our own scripts for the force constants and sums", "known_error": "In our tests of r²SCAN on insulators without moments, the highest optical frequency at Γ, without any longitudinal shift, was typically 1.3% from the measured one (91 crystals) and the entropy at 298 K 1.2% (62), with nine in ten within about 6 and 4%, but one soft polar mode was 30% too low."}, "notes": ["The force constants are from frozen waves at 4 distinct wavevectors, on a superlattice that is at least 11 Å across.", "The LO–TO splitting is from Born charges and ε∞ found by perturbation theory with r²SCAN.", "The sums over the modes are given whether or not the crystal survives to each temperature, and leave out anharmonicity and thermal expansion.", "An instability between the calculated wavevectors could be missed, as could a weak one to a uniform strain.", "The Debye temperature is that of a Debye spectrum with the same mean frequency, and can lie far from the usual one, which rests on the sound waves.", "The dispersion's lines are in the reciprocal axes of the conventional cell, and run from Γ up to the wave that doubles the primitive cell. A point with * is interpolated, which is least sure for the lowest branches, and can make a real mode imaginary. At ζ = 0 the longitudinal modes have their shift for that direction.", "Wavevectors q are in the reciprocal axes of the conventional cell.", "The values leave out spin–orbit coupling.", "The remaining notes are on the crystal's structure and ground state.", "The gap in r²SCAN is typically 20 to 30% too narrow, by our tests."], "values": {"has_imaginary_modes": false, "highest_frequency_cm-1": 659, "optical_frequencies_at_gamma_cm-1": [90, 94, 95, 95, 125, 125, 202, 202, 215, 215, 239, 278, 290, 290, 336, 344, 344, 361, 402, 402, 418, 481, 481, 558, 558, 558, 649], "frequencies_at_zone_boundary_cm-1": {"q = (0, 0, 3/2)": [46, 46, 91, 93, 96, 96, 168, 168, 187, 192, 192, 229, 237, 237, 281, 281, 305, 351, 376, 376, 376, 376, 416, 445, 500, 500, 542, 542, 632, 648], "q = (0, 1/2, 1)": [55, 66, 79, 97, 98, 130, 132, 142, 142, 164, 165, 211, 242, 245, 280, 285, 304, 317, 326, 367, 376, 386, 452, 484, 516, 536, 556, 572, 581, 650], "q = (1/2, 0, 1/2)": [55, 58, 76, 79, 92, 110, 132, 135, 142, 158, 174, 240, 244, 255, 266, 284, 288, 304, 325, 357, 367, 392, 467, 482, 483, 529, 548, 568, 619, 659]}, "dispersion_cm-1": {"(ζ, 0, 0)": {"ζ = 0": [0, 0, 0, 90, 94, 95, 95, 125, 162, 202, 202, 215, 218, 239, 278, 290, 293, 336, 344, 361, 402, 402, 418, 481, 481, 495, 558, 558, 647, 649], "ζ = 3/4*": [62, 66, 83, 89, 91, 105, 140, 148, 162, 176, 186, 227, 240, 257, 277, 283, 295, 327, 341, 362, 369, 389, 455, 466, 499, 505, 551, 558, 617, 652], "ζ = 3/2": [55, 66, 79, 97, 98, 130, 132, 142, 142, 164, 165, 211, 242, 245, 280, 285, 304, 317, 326, 367, 376, 386, 452, 484, 516, 536, 556, 572, 581, 650]}, "(ζ, ζ, 0)": {"ζ = 0": [0, 0, 0, 90, 94, 95, 95, 125, 162, 202, 202, 215, 218, 239, 278, 290, 293, 336, 344, 361, 402, 402, 418, 481, 481, 495, 558, 558, 647, 649], "ζ = 1/3*": [54, 63, 72, 89, 98, 107, 130, 139, 149, 162, 182, 212, 240, 263, 277, 282, 289, 305, 324, 363, 367, 395, 464, 479, 501, 542, 552, 557, 605, 655], "ζ = 1/2": [55, 66, 79, 97, 98, 130, 132, 142, 142, 164, 165, 211, 242, 245, 280, 285, 304, 317, 326, 367, 376, 386, 452, 484, 516, 536, 556, 572, 581, 650]}, "(0, 0, ζ)": {"ζ = 0": [0, 0, 0, 90, 95, 95, 125, 125, 180, 202, 202, 215, 215, 272, 290, 290, 336, 344, 344, 347, 361, 402, 402, 455, 481, 481, 558, 558, 626, 649], "ζ = 3/4*": [36, 36, 68, 86, 86, 104, 152, 152, 168, 198, 198, 224, 224, 254, 288, 288, 318, 346, 353, 353, 396, 396, 396, 450, 489, 489, 551, 551, 628, 649], "ζ = 3/2": [46, 46, 91, 93, 96, 96, 168, 168, 187, 192, 192, 229, 237, 237, 281, 281, 305, 351, 376, 376, 376, 376, 416, 445, 500, 500, 542, 542, 632, 648]}}, "density_of_states": {"bin_width_cm-1": 40, "percent_of_modes": [1, 9, 10, 10, 7, 4, 9, 8, 5, 9, 1, 5, 6, 6, 3, 3, 3]}, "mean_frequency_cm-1": 298, "mean_frequency_by_element_cm-1": {"Ca": 267, "La": 121, "Sn": 218, "O": 375}, "debye_temperature_of_the_mean_frequency_K": 571, "widest_gap_cm-1": 9, "branch_groups": [{"branches": 11, "range_cm-1": [0, 202], "kinetic_energy_percent": {"La": 48, "O": 32, "Sn": 16}}, {"branches": 17, "range_cm-1": [209, 572], "kinetic_energy_percent": {"O": 74, "Ca": 15}}, {"branches": 2, "range_cm-1": [581, 659], "kinetic_energy_percent": {"O": 95}}], "zero_point_energy_meV_per_atom": 55.3, "vibrational_free_energy_meV_per_atom": {"50 K": 55, "100 K": 52, "200 K": 40, "298 K": 19, "600 K": -82, "1000 K": -274}, "vibrational_entropy_J_per_K_mol_atoms": {"50 K": 2.4, "100 K": 7.2, "200 K": 16.5, "298 K": 24.0, "600 K": 39.6, "1000 K": 51.9}, "isochoric_heat_capacity_J_per_K_mol_atoms": {"50 K": 4.5, "100 K": 9.9, "200 K": 17.0, "298 K": 20.4, "600 K": 23.6, "1000 K": 24.4}, "isochoric_specific_heat_at_298_K_J_per_g_K": 0.383, "mean_on_site_force_constant_N_per_m": {"Ca": 184, "La": 177, "Sn": 441, "O": 159}, "rms_displacement_along_one_axis_at_298_K_Å": {"Ca": 0.074, "La": 0.09, "Sn": 0.062, "O": 0.11}, "rms_displacement_along_one_axis_at_0_K_Å": {"Ca": 0.043, "La": 0.037, "Sn": 0.03, "O": 0.063}, "rms_displacement_by_axis_at_298_K_Å": {"Ca": {"c": 0.078, "perpendicular to c": 0.072}, "La": {"c": 0.105, "perpendicular to c": 0.082}, "Sn": {"c": 0.065, "perpendicular to c": 0.06}, "O": {"c": 0.127, "perpendicular to c": 0.101}}}, "structure": {"cell": {"a": 5.954, "c": 14.149}, "sites": [["Ca", "3a", 0, 0, 0], ["La", "6c", 0, 0, 0.2634], ["Sn", "3b", 0, 0, 0.5], ["O", "18f", 0.0324, 0.4108, 0.2522]], "relaxed_in": "r²SCAN", "starting_structure": "a calculated one from the Materials Project"}, "ground_state": {"method": "r²SCAN", "program": "dft", "energy_above_hull_meV_per_atom": 32, "magnetic_order": "none"}, "notes_on_the_results": {"notes": ["The optical frequencies at Γ are without the shift of the longitudinal modes, which takes none above the highest.", "The zone's boundary is listed only where a wave doubles the cell. The softest mode there has 54% of its kinetic energy on La and 40% on O, and moves the atoms mostly perpendicular to c. O moves furthest.", "The remaining notes are on the crystal's structure and ground state.", "The crystal lies 32 meV per atom above another structure of this formula, one from our own calculations in space group P2_1/c."]}, "run_times": {"this_property": ["r²SCAN single point, 51 runs: from 9 s (10 atoms, 4×4×4 k-mesh) to 28 s (20 atoms, 32 k-points) on 4 vCPUs (AMD EPYC), summing to 18 min.", "r²SCAN DFPT permittivity and Born charges with their ground state (10 atoms, 4×4×4 k-mesh, further k-points of its own for the field's response): 11 s on 16 vCPUs (AMD EPYC).", "phonopy, phonon spectrum and thermal properties from given force constants (10 atoms): 4 s on 4 vCPUs (AMD EPYC).", "phonopy, phonon density of states from given force constants (10 atoms): 3 s on 4 vCPUs (AMD EPYC).", "phonopy, phonon dispersion from given force constants (10 atoms): 1 s on 4 vCPUs (AMD EPYC).", "Together these used 75 vCPU-minutes."]}}